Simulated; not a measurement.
{"material": "Pt₃Ga on ZnO(0001)", "family": "contacts to zinc oxide and gallium oxide", "design": {"semiconductor": "ZnO", "face": "(0001)", "contact": "Pt3Ga"}, "name": "Pt₃Ga on ZnO(0001)", "semiconductor": "ZnO", "semiconductor_face": "(0001)", "contact": "Pt3Ga", "contact_structure": "relaxed from COD 1523390", "contact_space_group": "P4/mbm", "spin": "none, so any magnetic order is left out", "terminating_element": null, "segregated_element": null, "method": "Periodic cells of alternating semiconductor and contact, each with two interfaces and its own orientation of the contact, which takes the strain. The learned potential PET-MAD chose each cell's endings and arrangement. Our DFT code then relaxed all but the semiconductor's middle in r²SCAN (PAW, 480 eV). A barrier joins r²SCAN's Fermi level to the bulk's HSE06 band edges through the electrostatic potential in that middle, with spin–orbit coupling in the valence edge. It is the named face's, and the interface energy is the mean of that face's and the opposite one's. The interface energy is against the bulk semiconductor and the strained contact, whose strain energy is the learned potential's, at the chemical potentials given, and against the pure element for any added atoms. A relaxation has settled once its forces are under 0.12 eV/Å and the next step promises under 0.03 eV, or once they are under 0.35 eV/Å and two steps have gained under 0.03 eV.", "check_against_measurements": {"summary": "This method failed its comparison with measurements on such contacts. Against published electron barriers of 28 contacts on ZnO and β-Ga₂O₃, it was 0.57 eV off (root mean square), and 0.28 eV too low on average. The difference between two contacts was 0.75 eV off, which is worse than the 0.25 eV of predicting none, as it makes barriers vary with the metal far more than measured ones do. Compounds and interface energies are unchecked. That comparison came before the search was made to favour stoichiometric faces, and a rerun of most of its cases was still worse than predicting none. The calculated gaps of ZnO and β-Ga₂O₃ are only 2.50 and 4.19 eV, against a measured 3.35 (as quoted in Allen's thesis, University of Canterbury, 2008) and 4.88 (as quoted by Mock et al., Physical Review B 96, 245205, 2017), so hole barriers are probably too low. So these values are this method's, and aren't known to be a real contact's.", "properties": {}}, "notes": ["with one cell, the barrier is that of the arrangement found, and another search could give a different one", "on this polar face the barrier is rough, as the potential's slope in the semiconductor's middle is followed in a straight line to the face", "every interface is clean and at 0 K; the search lets the outer 3 to 4 Å of each crystal mix, which for a reactive metal can take up most or all of the contact, as that may be only 11 Å thick", "the search is short and can miss the lowest arrangement, and the barriers have no image lowering or band bending", "the k-mesh is shifted to leave out the zone's centre, so states at a band's very edge aren't sampled; a negative barrier means that the Fermi level lies in the band, and its size is rough", "VASP supplied the band edges' small steps from the k-mesh to the true extrema, and the spin–orbit shift", "the search could add or remove outer atoms, so the element that meets the contact needn't be the one that usually ends this face"], "caution": "Some of these results are doubtful; see the notes after them.", "electron_barrier_eV": 0.37, "hole_barrier_eV": 2.13, "hse06_band_gap_eV": 2.5, "interface_energy_J_per_m2": 0.9, "values_are": "means over the cells", "cells_without_a_result": 0, "barrier_standard_error_eV": 0.27, "barrier_standard_error_is": "from the 0.27 eV by which such a contact's cells usually scatter", "chemical_potentials_against_the_elements_eV": {"Zn": -1.64, "O": -1.64, "Pt": -0.32, "Ga": -0.96}, "cells": [{"contact_face": "(101)", "contact_strains_percent": [2.0, 0.8], "area_angstrom2": 54.5, "formula": "Ga16O54Pt39Zn53", "electron_barrier_eV": 0.37, "hole_barrier_eV": 2.13, "interface_energy_J_per_m2": 0.9, "rough_electron_barrier_at_the_opposite_face_eV": -0.18, "k_mesh": [6, 4, 1], "largest_force_eV_per_angstrom": 0.112, "relaxation_settled": true, "thickest_mixed_layer_angstrom": 0.1, "contact_atoms": 55, "contact_atoms_over_3.6_angstrom_from_the_semiconductors": 40, "structure_from_the_learned_potential": {"lattice_angstrom": [[0.0, 5.61, 0.0], [-9.716, 0.0, 0.0], [-4.521, 1.824, 39.251]], "species": ["Ga", "Ga", "Pt", "Pt", "Pt", "Pt", "Pt", "Pt", "Pt", "Ga", "Pt", "Ga", "Ga", "Pt", "O", "O", "O", "O", "O", "O", "Zn", "Zn", "Zn", "Zn", "Zn", "Zn", "O", "O", "O", "O", "O", "O", "Zn", "Zn", "Zn", "Zn", "Zn", "Zn", "O", "O", "O", "O", "O", "O", "Zn", "Zn", "Zn", "Zn", "Zn", "Zn", "O", "O", "O", "O", "O", "O", "Zn", "Zn", "Zn", "Zn", "Zn", "Zn", "O", "O", "O", "O", "O", "O", "Zn", "Zn", "Zn", "Zn", "Zn", "Zn", "O", "O", "O", "O", "O", "O", "Zn", "Zn", "Zn", "Zn", "Zn", "Zn", "O", "O", "O", "O", "O", "O", "Zn", "Zn", "Zn", "Zn", "Zn", "Zn", "O", "O", "O", "O", "O", "O", "Zn", "Zn", "Zn", "Zn", "Zn", "Zn", "O", "O", "O", "O", "O", "O", "Zn", "Zn", "Zn", "Zn", "Ga", "Zn", "Pt", "Pt", "Pt", "Pt", "Ga", "Pt", "Ga", "Pt", "Pt", "Ga", "Pt", "Pt", "Ga", "Pt", "Pt", "Pt", "Pt", "Ga", "Pt", "Pt", "Pt", "Pt", "Ga", "Pt", "Pt", "Ga", "Pt", "Pt", "Pt", "Pt", "Ga", "Pt", "Pt", "Ga", "Pt", "Pt", "Pt", "Pt", "Ga", "Pt"], "cartesian_positions_angstrom": [[-3.599, 0.394, -14.91], [-8.66, 3.126, -14.993], [-6.296, 4.218, -14.938], [-8.482, 0.389, -15.032], [-1.157, 4.582, -14.93], [-3.562, 3.069, -14.766], [-5.948, 1.4, -14.431], [-1.12, 1.718, -14.523], [-3.272, 4.876, -12.758], [-5.052, 3.069, -12.756], [-7.605, 3.116, -12.756], [-7.075, 5.62, -12.73], [-1.36, 3.255, -12.671], [-9.602, 5.379, -12.682], [-4.868, 2.789, -10.834], [-6.517, 5.622, -10.842], [-1.576, 2.823, -10.808], [-3.254, 0.003, -10.729], [-8.067, 2.79, -10.66], [0.001, 5.597, -10.56], [-3.217, 1.875, -10.204], [-4.893, 4.694, -10.174], [-9.693, 1.87, -10.113], [-6.458, 1.84, -10.105], [-8.091, 4.647, -10.054], [-1.65, 4.699, -10.064], [-3.235, 1.88, -8.228], [-4.87, 4.676, -8.208], [-6.456, 1.86, -8.152], [-0.002, 1.878, -8.139], [-8.081, 4.673, -8.099], [-1.637, 4.671, -8.114], [-0.004, 0.002, -7.5], [-8.087, 2.789, -7.495], [-3.263, 0.019, -7.528], [-4.839, 2.814, -7.527], [-1.629, 2.793, -7.499], [-6.462, 5.607, -7.481], [-6.471, 0.002, -5.527], [-8.093, 2.802, -5.533], [-3.246, 0.007, -5.563], [-4.852, 2.809, -5.563], [-0.003, 0.001, -5.534], [-1.625, 2.804, -5.539], [-8.1, 4.675, -4.898], [-0.002, 1.871, -4.897], [-4.852, 4.672, -4.896], [-6.47, 1.875, -4.897], [-1.627, 4.678, -4.903], [-3.243, 1.868, -4.896], [-8.097, 4.675, -2.929], [0.0, 1.87, -2.929], [-4.858, 4.675, -2.929], [-6.478, 1.87, -2.929], [-1.619, 4.675, -2.929], [-3.239, 1.87, -2.929], [-6.478, 0.0, -2.296], [-8.097, 2.805, -2.296], [-3.239, 0.0, -2.296], [-4.858, 2.805, -2.296], [0.0, 0.0, -2.296], [-1.619, 2.805, -2.296], [-6.478, 0.0, -0.316], [-8.097, 2.805, -0.316], [-3.239, 0.0, -0.316], [-4.858, 2.805, -0.316], [0.0, 0.0, -0.316], [-1.619, 2.805, -0.316], [-8.097, 4.675, 0.316], [0.0, 1.87, 0.316], [-4.858, 4.675, 0.316], [-6.478, 1.87, 0.316], [-1.619, 4.675, 0.316], [-3.239, 1.87, 0.316], [-8.097, 4.675, 2.296], [0.0, 1.87, 2.296], [-4.858, 4.675, 2.296], [-6.478, 1.87, 2.296], [-1.619, 4.675, 2.296], [-3.239, 1.87, 2.296], [-6.478, 0.0, 2.929], [-8.097, 2.805, 2.929], [-3.239, 0.0, 2.929], [-4.858, 2.805, 2.929], [0.0, 0.0, 2.929], [-1.619, 2.805, 2.929], [-6.476, -0.0, 4.905], [-8.096, 2.805, 4.912], [-3.241, -0.0, 4.911], [-4.861, 2.808, 4.913], [0.003, 0.001, 4.915], [-1.617, 2.802, 4.906], [-8.09, 4.674, 5.527], [0.0, 1.872, 5.532], [-4.863, 4.677, 5.534], [-6.479, 1.863, 5.526], [-1.621, 4.67, 5.522], [-3.239, 1.872, 5.52], [-6.48, 1.848, 7.51], [-3.243, 1.88, 7.506], [-8.073, 4.672, 7.515], [-1.623, 4.665, 7.505], [-4.87, 4.681, 7.524], [-9.71, 1.88, 7.522], [-4.869, 2.803, 8.098], [-8.083, 2.807, 8.117], [-9.711, 5.6, 8.09], [-3.238, 0.007, 8.108], [-1.626, 2.799, 8.145], [-6.478, 5.606, 8.177], [-9.703, 5.586, 10.052], [-4.969, 2.798, 10.087], [-3.236, 0.024, 10.08], [-7.99, 2.796, 10.122], [-1.63, 2.774, 10.135], [-6.472, 0.086, 10.198], [-9.694, 1.857, 10.736], [-1.624, 4.675, 10.745], [-4.782, 4.692, 10.866], [-3.291, 1.887, 10.864], [-6.472, 1.891, 10.852], [-8.161, 4.716, 10.937], [-8.99, 1.026, 13.045], [-3.871, 3.463, 13.104], [-3.886, 0.657, 13.13], [-6.357, 2.023, 13.263], [-1.509, 2.192, 13.308], [-1.378, 4.853, 13.253], [-6.139, 4.834, 13.334], [-8.466, 3.835, 13.356], [-7.385, 0.333, 15.272], [-4.587, 2.083, 15.329], [-2.331, 3.509, 15.504], [-9.514, 2.193, 15.453], [-9.656, 4.856, 15.495], [-4.734, 4.922, 15.512], [-2.28, 0.719, 15.438], [-6.907, 3.174, 15.776], [-5.771, 1.084, 17.417], [-3.005, 4.93, 17.632], [-7.92, 4.912, 17.774], [-0.659, 3.497, 17.714], [-0.654, 0.694, 17.636], [-3.158, 2.082, 17.72], [-8.091, 2.142, 17.816], [-5.325, 3.858, 17.992], [-4.221, 0.376, 19.63], [-1.44, 2.131, 19.826], [-6.402, 2.158, 19.925], [-8.891, 3.553, 20.069], [-8.907, 0.753, 19.955], [-1.622, 4.93, 19.869], [-6.547, 4.91, 19.995], [-3.769, 3.156, 20.191], [-2.568, 1.039, 21.814], [-9.561, 4.975, 22.225], [-4.801, 4.871, 22.1], [-7.22, 3.437, 22.286], [-7.257, 0.632, 22.123], [-0.002, 2.05, 22.324], [-4.94, 2.107, 22.182], [-2.12, 3.891, 22.353]]}, "structure_relaxed_in_r2scan": {"lattice_angstrom": [[0.0, 5.61, 0.0], [-9.716, 0.0, 0.0], [-4.471, 1.796, 39.232]], "species": ["Ga", "Ga", "Pt", "Pt", "Pt", "Pt", "Pt", "Pt", "Pt", "Ga", "Pt", "Ga", "Ga", "Pt", "O", "O", "O", "O", "O", "O", "Zn", "Zn", "Zn", "Zn", "Zn", "Zn", "O", "O", "O", "O", "O", "O", "Zn", "Zn", "Zn", "Zn", "Zn", "Zn", "O", "O", "O", "O", "O", "O", "Zn", "Zn", "Zn", "Zn", "Zn", "Zn", "O", "O", "O", "O", "O", "O", "Zn", "Zn", "Zn", "Zn", "Zn", "Zn", "O", "O", "O", "O", "O", "O", "Zn", "Zn", "Zn", "Zn", "Zn", "Zn", "O", "O", "O", "O", "O", "O", "Zn", "Zn", "Zn", "Zn", "Zn", "Zn", "O", "O", "O", "O", "O", "O", "Zn", "Zn", "Zn", "Zn", "Zn", "Zn", "O", "O", "O", "O", "O", "O", "Zn", "Zn", "Zn", "Zn", "Zn", "Zn", "O", "O", "O", "O", "O", "O", "Zn", "Zn", "Zn", "Zn", "Ga", "Zn", "Pt", "Pt", "Pt", "Pt", "Ga", "Pt", "Ga", "Pt", "Pt", "Ga", "Pt", "Pt", "Ga", "Pt", "Pt", "Pt", "Pt", "Ga", "Pt", "Pt", "Pt", "Pt", "Ga", "Pt", "Pt", "Ga", "Pt", "Pt", "Pt", "Pt", "Ga", "Pt", "Pt", "Ga", "Pt", "Pt", "Pt", "Pt", "Ga", "Pt"], "cartesian_positions_angstrom": [[-3.562, 0.433, -14.927], [-8.687, 3.132, -15.004], [-6.321, 4.211, -15.002], [-8.476, 0.366, -15.032], [-1.183, 4.576, -14.906], [-3.551, 3.076, -14.773], [-5.942, 1.38, -14.413], [-1.097, 1.71, -14.511], [-3.31, 4.898, -12.766], [-5.057, 3.087, -12.771], [-7.604, 3.11, -12.778], [-7.066, 5.626, -12.703], [-1.37, 3.276, -12.665], [-9.568, 5.363, -12.692], [-4.868, 2.786, -10.843], [-6.521, 5.621, -10.811], [-1.575, 2.822, -10.803], [-3.253, -0.002, -10.715], [-8.062, 2.791, -10.654], [-0.005, 5.587, -10.536], [-3.22, 1.878, -10.216], [-4.893, 4.687, -10.168], [-9.686, 1.866, -10.121], [-6.453, 1.846, -10.096], [-8.094, 4.643, -10.034], [-1.653, 4.694, -10.046], [-3.235, 1.88, -8.225], [-4.872, 4.672, -8.196], [-6.455, 1.86, -8.137], [-0.002, 1.879, -8.133], [-8.081, 4.672, -8.076], [-1.639, 4.668, -8.093], [-0.005, 0.005, -7.502], [-8.088, 2.786, -7.493], [-3.266, 0.022, -7.532], [-4.835, 2.812, -7.524], [-1.629, 2.788, -7.498], [-6.46, 5.607, -7.478], [-6.47, -0.001, -5.519], [-8.092, 2.798, -5.525], [-3.248, 0.005, -5.558], [-4.851, 2.806, -5.556], [-0.004, -0.001, -5.529], [-1.626, 2.799, -5.532], [-8.1, 4.673, -4.901], [-0.001, 1.868, -4.898], [-4.851, 4.669, -4.896], [-6.468, 1.873, -4.898], [-1.628, 4.676, -4.907], [-3.242, 1.865, -4.896], [-8.097, 4.675, -2.929], [0.0, 1.87, -2.929], [-4.858, 4.675, -2.929], [-6.478, 1.87, -2.929], [-1.619, 4.675, -2.929], [-3.239, 1.87, -2.929], [-6.478, 0.0, -2.296], [-8.097, 2.805, -2.296], [-3.239, 0.0, -2.296], [-4.858, 2.805, -2.296], [0.0, 0.0, -2.296], [-1.619, 2.805, -2.296], [-6.478, 0.0, -0.316], [-8.097, 2.805, -0.316], [-3.239, 0.0, -0.316], [-4.858, 2.805, -0.316], [0.0, 0.0, -0.316], [-1.619, 2.805, -0.316], [-8.097, 4.675, 0.316], [0.0, 1.87, 0.316], [-4.858, 4.675, 0.316], [-6.478, 1.87, 0.316], [-1.619, 4.675, 0.316], [-3.239, 1.87, 0.316], [-8.097, 4.675, 2.296], [0.0, 1.87, 2.296], [-4.858, 4.675, 2.296], [-6.478, 1.87, 2.296], [-1.619, 4.675, 2.296], [-3.239, 1.87, 2.296], [-6.478, 0.0, 2.929], [-8.097, 2.805, 2.929], [-3.239, 0.0, 2.929], [-4.858, 2.805, 2.929], [0.0, 0.0, 2.929], [-1.619, 2.805, 2.929], [-6.477, 0.002, 4.898], [-8.098, 2.807, 4.906], [-3.242, 0.002, 4.906], [-4.865, 2.811, 4.909], [-0.0, 0.004, 4.912], [-1.619, 2.807, 4.901], [-8.09, 4.678, 5.527], [-0.002, 1.878, 5.536], [-4.864, 4.683, 5.538], [-6.482, 1.865, 5.531], [-1.623, 4.674, 5.53], [-3.24, 1.876, 5.522], [-6.491, 1.857, 7.508], [-3.247, 1.893, 7.498], [-8.074, 4.684, 7.505], [-1.63, 4.678, 7.508], [-4.875, 4.699, 7.518], [-9.719, 1.898, 7.518], [-4.874, 2.818, 8.097], [-8.09, 2.824, 8.13], [-9.708, 5.615, 8.093], [-3.245, 0.025, 8.124], [-1.635, 2.81, 8.163], [-6.483, 5.614, 8.2], [-9.703, 5.61, 10.047], [-4.984, 2.824, 10.072], [-3.243, 0.052, 10.093], [-8.01, 2.821, 10.127], [-1.649, 2.794, 10.15], [-6.481, 0.095, 10.212], [-9.708, 1.882, 10.756], [-1.621, 4.707, 10.742], [-4.776, 4.706, 10.891], [-3.321, 1.916, 10.903], [-6.484, 1.912, 10.842], [-8.19, 4.729, 10.986], [-9.021, 0.997, 13.034], [-3.884, 3.438, 13.095], [-3.913, 0.656, 13.146], [-6.35, 2.033, 13.251], [-1.546, 2.134, 13.32], [-1.384, 4.846, 13.262], [-6.156, 4.774, 13.345], [-8.5, 3.817, 13.399], [-7.381, 0.32, 15.235], [-4.564, 2.074, 15.338], [-2.32, 3.472, 15.472], [-9.507, 2.136, 15.454], [-9.652, 4.862, 15.526], [-4.705, 4.885, 15.492], [-2.29, 0.67, 15.466], [-6.892, 3.176, 15.805], [-5.762, 1.06, 17.369], [-2.983, 4.886, 17.618], [-7.938, 4.942, 17.752], [-0.642, 3.507, 17.67], [-0.682, 0.706, 17.666], [-3.137, 2.108, 17.721], [-8.097, 2.104, 17.802], [-5.328, 3.85, 17.998], [-4.204, 0.361, 19.579], [-1.41, 2.156, 19.815], [-6.405, 2.123, 19.898], [-8.862, 3.524, 20.012], [-8.91, 0.731, 19.967], [-1.59, 4.89, 19.87], [-6.552, 4.925, 19.983], [-3.781, 3.16, 20.204], [-2.574, 1.047, 21.741], [-9.523, 4.955, 22.191], [-4.803, 4.887, 22.088], [-7.194, 3.471, 22.22], [-7.232, 0.657, 22.12], [0.028, 2.075, 22.313], [-4.938, 2.094, 22.197], [-2.098, 3.884, 22.355]]}}], "notes_on_the_results": {"known_limit": "This design's search didn't favour stoichiometric faces.", "notes": ["the chemical potentials given are in the middle of the range that the two crystals allow; the search could add or remove atoms at those, as if from a reservoir, and the interface energy includes what that gained; had the two crystals been their only source, with pure elements left over, the same cells would give about 1.6 J/m², or less if those elements reacted in turn", "at electron barriers under 0.37 eV the Fermi level is inside r²SCAN's own conduction band, whose electrons may hold the barrier up"]}, "run_times": ["structure search with the learned potential PET-MAD (162 atoms): 465 s on 16 vCPUs (Intel Xeon).", "r²SCAN relaxation in our DFT code (162 atoms): 194 s on 16 vCPUs (AMD EPYC).", "r²SCAN single point in our DFT code (162 atoms): 1,457 s on 16 vCPUs (Intel Xeon)."]}